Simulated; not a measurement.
{"formula": "TaNi2Pt6", "space_group": "C2/m", "property": "relaxed structure and formation energy", "method": {"name": "r²SCAN", "program": "dft", "known_error": "On magnetic metals in our tests, it missed measured formation enthalpies by 0.08 eV per atom and volumes by 2% on average. Its competing phases and elements may have used any of our builds. Put on one zero, their energies agreed within 0.13 meV per atom in nine of ten, but about one magnetic run in fifty ended in another state."}, "notes": ["A learned potential took the relaxation's first steps, and DFT finished it. No distortion of lower symmetry was looked for, except any that an order of spins or orbitals brings, so the crystal may be unstable against one.", "The values with spin–orbit coupling rest on a further run, with no atom moved and the spins started along c. All the others leave it out.", "The hull is built from a list of measured and predicted phases of these elements, in the same method. Most of those were relaxed by a learned potential and then loosely by DFT, which in a few left the potential's cell as it was.", "In our tests the cohesive energies of 22 transition metals missed by 0.4 eV per atom on average, and a compound carries its elements' errors in proportion.", "The states at the Fermi level are averaged over about 0.1 eV.", "A label such as Pt1 counts that element's sites, in the structure's order.", "The formation energy is relative to bcc Ta, ferromagnetic fcc Ni and fcc Pt.", "Our list of phases has no other structure of this formula, so none was compared."], "caution": "Some of these results are doubtful; see the notes after them.", "values": {"formation_energy_eV_per_atom": -0.373, "energy_above_hull_meV_per_atom": 50, "cohesive_energy_eV_per_atom": 6.08, "band_gap_eV": 0.0, "states_at_fermi_level_per_eV_per_atom": 0.84, "unenhanced_sommerfeld_coefficient_mJ_per_K2_per_mol_of_atoms": 1.97, "density_g_per_cm3": 18.75, "volume_Å3_per_atom": 14.45, "magnetic_order": "antiferromagnetic", "kind_of_order_is_decided_in_this_method": false, "net_moment_μB_per_formula_unit": 0.0, "formation_energy_with_spin_orbit_eV_per_atom": -0.364, "band_gap_with_spin_orbit_eV": 0.0, "states_at_fermi_level_with_spin_orbit_per_eV_per_atom": 0.84, "dimensions_of_bonding": 3, "is_polar": false, "nearest_neighbours_Å": {"Ta–Pt": 2.65, "Ni–Pt": 2.68, "Pt–Pt": 2.7}, "neighbours": {"Ta": "8 Pt (2 at 2.65, 4 at 2.71 and 2 at 2.75 Å) and 4 Ni at 2.72 Å [cuboctahedron]", "Ni": "10 Pt at 2.68 to 2.77 Å and 2 Ta at 2.72 Å [cuboctahedron]", "Pt1": "1 Ta at 2.65 Å, 3 Ni (2 at 2.68 and 1 at 2.76 Å) and 8 Pt at 2.70 to 2.91 Å [cuboctahedron]", "Pt2": "9 Pt at 2.72 to 2.78 Å and 3 Ni (1 at 2.72 and 2 at 2.76 Å) [cuboctahedron]", "Pt3": "4 Ni (2 at 2.70 and 2 at 2.77 Å), 5 Pt (2 at 2.70, 2 at 2.72 and 1 at 2.78 Å) and 3 Ta (2 at 2.71 and 1 at 2.75 Å) [cuboctahedron]"}, "shortest_distances_of_other_pairs_Å": {"Ni–Ni": 3.83, "Ta–Ta": 3.86}, "lowest_mixture_of_other_formulas": [{"formula": "TaNiPt4", "space_group": "Cmmm", "share_of_atoms": 0.533, "formation_energy_eV_per_atom": -0.56, "structure_is_by_analogy": true}, {"formula": "NiPt", "space_group": "P4/mmm", "share_of_atoms": 0.267, "formation_energy_eV_per_atom": -0.132, "structure_is_from": "the Materials Project"}, {"formula": "TaPt8", "space_group": "I4/mmm", "share_of_atoms": 0.2, "formation_energy_eV_per_atom": -0.445, "structure_is_by_analogy": true}], "energy_above_that_mixture_meV_per_atom": 50}, "structure": {"cell": {"a": 8.641, "b": 3.865, "c": 8.202, "beta": 108.26}, "sites": [["Ta", "2a", 0, 0, 0], ["Ni", "4i", 0.3365, 0, 0.7792], ["Pt", "4i", 0.0002, 0, 0.3229], ["Pt", "4i", 0.3332, 0, 0.4462], ["Pt", "4i", 0.335, 0, 0.1081]], "relaxed_in": "r²SCAN", "before_relaxation": {"source": "a calculated one from the Alexandria database", "space_group": "C2/m", "cell": {"a": 8.719, "b": 3.896, "c": 8.286, "beta": 108.26}, "sites": [["Ta", "2a", 0, 0, 0], ["Ni", "4i", 0.3367, 0, 0.7797], ["Pt", "4i", 0.0002, 0, 0.3232], ["Pt", "4i", 0.3332, 0, 0.4462], ["Pt", "4i", 0.3348, 0, 0.1082]]}}, "notes_on_the_results": {"notes": ["The magnetic order is undecided, since the lowest states are too close to rank with confidence. DFT often gives a metal weak moments that the real one lacks, so this one's may not be real.", "The moments vanish in a run with spin–orbit coupling, so the magnetic order that is given may exist only without it."]}, "run_times": {"relaxation_and_ground_state": ["The learned potential PET-OMat, first guess at the structure, which DFT may not use (9 atoms): 11 s on 4 vCPUs (AMD EPYC).", "r²SCAN single point, 4 runs (9 atoms): from 13 s (240 k-points, light settings) to 45 s (240 k-points, spin-polarised, light settings) on 4 vCPUs (Intel Xeon), summing to 1.7 min.", "r²SCAN single point, 14 runs: from 6 s (9 atoms, 288 k-points, spin-polarised, light settings) to 76 s (18 atoms, 144 k-points, spin-polarised, light settings) on 16 vCPUs, summing to 8.5 min.", "r²SCAN relaxation, 4 runs (9 atoms): from 17 s (300 k-points, spin-polarised, 6 steps) to 68 s (675 k-points, spin-polarised, 5 steps) on 16 vCPUs, summing to 2.5 min.", "r²SCAN single point, 2 runs (18 atoms, 160 k-points, spin-polarised, light settings): 4.1 to 6.7 min each on 16 vCPUs (Intel Xeon).", "r²SCAN single point with band energies (9 atoms, 675 k-points, bands at 467 k-points, spin-polarised): 1.9 min on 16 vCPUs (Intel Xeon).", "r²SCAN single point with density of states (9 atoms, 144 k-points, 1,152-point k-mesh for the density of states, spin-polarised): 55 s on 16 vCPUs (Intel Xeon).", "r²SCAN+SOC single point with density of states, 2 runs (9 atoms, 144 k-points, 1,152-point k-mesh for the density of states): 3.3 to 4.1 min each on 16 vCPUs (Intel Xeon).", "r²SCAN+SOC single point with density of states (9 atoms, 144 k-points, 1,152-point k-mesh for the density of states): 13 min on 32 vCPUs (Intel Xeon).", "Together these used 16 vCPU-hours."]}}